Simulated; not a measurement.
{"formula": "YAgCl4", "space_group": "P2/m", "property": "orbital make-up of the electronic states", "method": {"name": "r²SCAN+rVV10, with Löwdin's projections of the states", "program": "our DFT code", "known_error": "In our tests on 61 crystals, our DFT code and VASP agreed within 0.05 eV on a centre and 1 point on a share nine times in ten, but another choice of orbitals often changes a share by 10 to 60% of itself, and typically moves a centre by 0.1 eV, or by 0.3 for an early metal's d and 0.7 for a metal's p."}, "notes": ["Our DFT code projects the states on free atoms' orbitals, made orthogonal by Löwdin's method, and our own script averages over energy, so counts and shares are approximate.", "A shell's centre is the mean energy of the middle 80% of its filled states, over all its element's atoms, and its marks are the means around their 10% and 90% points. Its count includes its share of the bonds, so a formally empty shell has one too.", "Energies are from the valence-band top, and states are counted down to −12 eV, or −17 for Y 4d and Cl 3p. A shell may have gaps between its marks, so its centre is a mean and needn't be a level. Weight in a distant band can pull a mark far out, and the centre too.", "The shares of the highest filled and the lowest empty state are means over any states that are degenerate with them. Those within 0.3 eV can differ, since a flatter band nearby can outweigh that state.", "The rest of the states lies in shells that aren't named, such as most elements' outer s, or in no orbital, as between the atoms. Most metals' empty p shells aren't projected on, so their neighbours' counts and shares take in part of that weight.", "The d shell of Y is wide enough to take in part of the neighbours' states, so its weight in the filled states can be too high.", "The remaining notes are on the crystal's structure and ground state.", "r²SCAN+rVV10 puts Cu's and Ag's filled d levels too high, so such a compound's gap is typically 1 to 2 eV too narrow, and can close."], "caution": "The crystal's structure or ground state is in some doubt; see the notes after the results.", "values": {"filled_shells": {"Ag 4d": {"electrons_per_atom": 9.9, "centre_eV": -1.79, "lower_mark_eV": -3.5, "upper_mark_eV": -0.4}, "Y 4d": {"electrons_per_atom": 1.6, "centre_eV": null, "lower_mark_eV": null, "upper_mark_eV": -2.5}, "Cl 3p": {"electrons_per_atom": 5.5, "centre_eV": -3.05, "lower_mark_eV": -4.1, "upper_mark_eV": -1.3}}, "shares_within_0.3_eV_of_the_valence_band_top_percent": {"Ag 4d": 51, "Cl 3p": 45, "Y 4d": 2, "the rest": 1}, "shares_within_0.3_eV_of_the_conduction_band_bottom_percent": {"Y 4d": 82, "Cl 3p": 8, "the rest": 9}, "shares_of_the_highest_filled_state_percent": {"Cl 3p": 52, "Ag 4d": 48, "the rest": 1}, "shares_of_the_lowest_empty_state_percent": {"Y 4d": 84, "Cl 3p": 7, "the rest": 9}}, "structure": {"cell": {"a": 5.88, "b": 3.981, "c": 6.778, "beta": 94.29}, "sites": [["Ag", "1a", 0, 0, 0], ["Y", "1f", 0, 0.5, 0.5], ["Cl", "2m", 0.2591, 0, 0.6547], ["Cl", "2n", 0.2377, 0.5, 0.1898]], "relaxed_in": "r²SCAN+rVV10", "starting_structure": "a calculated one from the Alexandria database"}, "ground_state": {"method": "r²SCAN+rVV10", "program": "our DFT code", "energy_above_hull_meV_per_atom": 49, "magnetic_order": "none"}, "notes_on_the_results": {"notes": ["Part of Y 4d lies far down, among the s bands, which pull its lower mark down to −15.1 eV, and can pull its centre too, which comes out at −5.04 eV, so neither is given as a value.", "The remaining notes are on the crystal's structure and ground state.", "Started from a learned potential's guess instead, DFT relaxes the crystal into another form, with space group P2/m and 26.25 Å³ per atom, which is 3 meV per atom lower."]}, "run_times": {"this_property": ["Our DFT code, r²SCAN+rVV10 single point with density of states (6 atoms, 140 k-points, 1,120-point k-mesh for the density of states): 9 s on 16 vCPUs (AMD EPYC)."]}}